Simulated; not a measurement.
{"formula": "Na3TeO3F3", "space_group": "R3", "property": "electric field gradients and quadrupole couplings", "method": {"name": "r²SCAN", "program": "dft", "known_error": "In our tests on 74 crystals, 83 quadrupole couplings of various elements lay typically 10% from the measured ones, and within 25% four times in five, though small ones can be far off."}, "notes": ["The gradients are for atoms at rest. Vzz is the tensor's principal value of largest size. A coupling is the size of eQVzz/h, for the isotope's tabulated quadrupole moment Q (Stone, IAEA, INDC(NDS)-0833, 2021). A site's number counts its element's sites in the structure's order.", "Spin–orbit coupling is left out, which can move the gradients at and beside Te. In our tests it moved some heavy elements' by next to nothing, and Bi's in Bi₂Se₃ by over half.", "The remaining notes are on the crystal's structure and ground state.", "The gap in r²SCAN is typically 20 to 30% too narrow, by our tests."], "values": {"sites": {"Na1": {"Vzz_1e21_V_per_m2": 0.56, "asymmetry": 0.0, "Vzz_axis": "along c", "isotope": "23Na", "quadrupole_coupling_size_MHz": 1.42, "highest_NQR_line_MHz": 0.708}, "Na2": {"Vzz_1e21_V_per_m2": 0.113, "asymmetry": 0.0, "Vzz_axis": "along c", "isotope": "23Na", "quadrupole_coupling_size_MHz": 0.284, "highest_NQR_line_MHz": 0.142}, "Na3": {"Vzz_1e21_V_per_m2": 0.95, "asymmetry": 0.0, "Vzz_axis": "along c", "isotope": "23Na", "quadrupole_coupling_size_MHz": 2.38, "highest_NQR_line_MHz": 1.19}, "Te": {"Vzz_1e21_V_per_m2": 28.9, "asymmetry": 0.0}, "O": {"Vzz_1e21_V_per_m2": 14.6, "asymmetry": 0.06, "isotope": "17O", "quadrupole_coupling_size_MHz": 9.01, "highest_NQR_line_MHz": 2.7}, "F": {"Vzz_1e21_V_per_m2": 13.5, "asymmetry": 0.05}}}, "structure": {"cell": {"a": 5.659, "c": 14.388}, "sites": [["Na", "3a", 0, 0, 0], ["Na", "3a", 0, 0, 0.2081], ["Na", "3a", 0, 0, 0.4864], ["Te", "3a", 0, 0, 0.7209], ["O", "9b", 0.0191, 0.3978, 0.4399], ["F", "9b", 0.0943, 0.6983, 0.2886]], "relaxed_in": "r²SCAN", "starting_structure": "a calculated one from the Open Quantum Materials Database"}, "ground_state": {"method": "r²SCAN", "program": "dft", "energy_above_hull_meV_per_atom": 38, "magnetic_order": "none"}, "run_times": {"this_property": ["r²SCAN single point with electric field gradients (10 atoms, 7×7×7 k-mesh): 18 s on 4 vCPUs (Intel Xeon)."]}}